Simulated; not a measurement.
{"material": "amorphous SiO₂/largely crystalline HfO₂ with an oxide layer of Ho, at 3.6×10¹⁴ cations/cm²", "family": "thinner and thicker dipole layers between amorphous silica and largely crystalline hafnia", "design": {"dopant": "Ho", "codopant": null, "share": 50, "cations": 4}, "added_cations_1e14_per_cm2": {"Ho": 3.63}, "method": "Learned potentials made this structure. NEP89 quenched the two films, and PET-MAD relaxed them, and then, with every mass set to 25 u, melted the middle of the stack at 5000 K, held it at 3200 K for 4.5 ps, cooled it to 1400 K in 9 ps and then to 100 K, and relaxed it. r²SCAN in our DFT code at 500 eV (PAW, Γ point, dipole correction) then relaxed it for up to 12 steps, towards 0.12 eV/Å. Atoms tagged 0 stayed where the potentials put them, and those tagged 2 moved as one body. The undoped stacks' and crystalline oxides' values were calculated beforehand in our DFT code, with the same PAW files. A threshold shift is the vacuum step of a blank, which is the same stack with a layer of HfO₂, less this stack's. The learned potential is poor for open 4f shells, so it melted Y in place of Ho, and only the DFT relaxation tells the two apart. There Ho is trivalent, with its 4f electrons held in the core, so their levels are left out of the gap. The blank's layer has as many cations as this one. What HSE06 adds to the blank is taken from a blank with eight. No cell was tested for whether bonds still join the silica to the hafnia.", "check_against_measurements": "At this dose the method failed its check. With La, Al and Y, mean shifts from the blank were 0.165 V off, where predicting no shift gives 0.166, though the three came out in the measured order. From the stack with no layer, which wasn't the check's zero, they were 0.05 V off. The measured values were interpolated or scaled from other doses, and the other elements and quantities are unchecked at this one. No measured shift was compared for Ho.", "limits": "There is no silicon channel, gate metal or fixed charge, and the layer was put at the interface by hand. The potentials have no explicit long-range electrostatics. PET-MAD's energies favour large dipoles more than r²SCAN's do, so it probably exaggerates differences between layers. The slab's free faces can set its gap. The melt's height is fixed by an assumed volume for each oxide, which the added thickness mostly repeats.", "note": "This is one small glass. Its step scatters from glass to glass by 0.6 to 1.2 V, depending on the layer, so only the mean of many is a prediction. A state's shares are as our DFT code divides it among the atoms, and another division would give other shares.", "caution": "Some of these results are doubtful; see the notes after them.", "zero_of_the_shifts": "The blank only adds HfO₂ to HfO₂, which should shift nothing, yet its vacuum step lies 0.21 ± 0.05 V from that of the stack with no layer, for an unknown cause. So the zero of these shifts is unsure by about that much, and those from the blank were mostly more negative than the measured ones. This layer's mean shift is negative from the blank and positive from the stack with no layer, so the calculation doesn't show which way it moves a threshold.", "threshold_shift_of_all_cells_V": {"mean": -0.063, "standard_error": 0.062, "cells": 128, "mean_from_the_stack_with_no_layer": 0.15}, "r2SCAN": {"vacuum_step_hafnia_less_silica_eV": -1.297, "slab_gap_eV": 3.631, "highest_filled_state_shares": {"O": 0.95, "Si": 0.02, "Hf": 0.01, "Ho": 0.01}, "lowest_empty_state_shares": {"O": 0.39, "Si": 0.02, "Hf": 0.57, "Ho": 0.02}, "threshold_shift_V": -0.495, "largest_force_left_eV_per_angstrom": 0.104, "dopants": {"Ho": {"effective_coordination_number": 5.54, "oxygen_bond_angstrom": 2.257, "share_of_its_oxygens_on_Si": 0.48, "share_of_its_oxygens_on_Hf": 0.7}}, "Si_O_Si_bridges": 41, "oxygens_on_one_Si": 14, "O_O_bonds": 0}, "structure_from_the_learned_potentials": {"cell_angstrom": [10.5, 10.5, 28.0], "elements": "O Si O O O O O O O O O O O Si Si Si O O Si Si O O O O Si Si O Si Si O Si O Si O O O O Si O Si Si O O O Si O O O O O Si O O O O O O O Si O Si O Si O O Si Si Si Si O O O O Hf O O O Hf O O O Hf O O Hf O O Hf Hf O O Hf O O O O Hf O O O O Hf Hf O Hf O Hf Hf O Hf O O O Hf O O Hf O O Hf O O O Hf Hf O Hf O O O O Hf Hf O O Hf O O O O O Hf O O O O Ho O Ho Ho O O O Ho", "tags": "1001100011101111001100100000111001101100011111010110100111100001110011001211212221112211222111111221212222212112122211212211211122122112211122211111111111", "positions_angstrom": [[6.818, 7.947, 11.614], [8.002, 7.991, 6.082], [7.133, 3.147, 7.452], [7.93, 6.462, 9.447], [0.008, 0.804, 12.156], [8.863, 3.274, 5.545], [6.727, 7.056, 5.695], [1.797, 2.548, 8.531], [8.98, 8.794, 12.82], [3.359, 2.773, 14.043], [3.423, 7.695, 9.945], [3.029, 1.208, 6.617], [7.943, 9.141, 16.018], [6.657, 9.346, 16.883], [9.856, 2.381, 12.063], [5.77, 7.563, 12.769], [7.755, 9.486, 5.42], [6.931, 1.698, 5.196], [2.805, 1.458, 13.36], [3.771, 9.634, 12.008], [6.109, 5.636, 7.828], [7.339, 0.576, 7.556], [10.4, 2.833, 10.568], [2.779, 5.827, 8.433], [5.842, 5.8, 6.24], [6.678, 1.872, 8.323], [9.803, 2.257, 8.0], [6.895, 0.259, 5.997], [4.484, 8.813, 9.429], [9.043, 5.606, 13.701], [9.808, 4.392, 14.382], [10.271, 7.116, 8.213], [10.006, 3.238, 6.682], [2.108, 9.723, 11.673], [5.66, 2.319, 11.948], [5.298, 10.439, 5.999], [5.203, 5.768, 10.111], [6.985, 1.624, 11.401], [10.113, 4.796, 7.128], [2.876, 5.554, 6.833], [8.895, 7.682, 8.871], [7.156, 1.992, 9.822], [8.271, 2.313, 12.142], [7.316, 0.001, 11.505], [8.051, 9.038, 11.515], [8.819, 3.602, 15.469], [8.03, 8.326, 7.666], [3.049, 5.09, 11.104], [1.516, 6.285, 6.248], [4.004, 0.24, 13.232], [1.348, 0.61, 11.212], [4.183, 9.732, 8.165], [1.844, 0.483, 14.263], [0.881, 2.665, 6.033], [4.234, 6.1, 6.11], [8.949, 8.724, 10.148], [5.425, 6.008, 13.036], [3.744, 8.038, 15.564], [3.527, 6.024, 9.917], [3.01, 3.944, 6.64], [10.464, 6.344, 6.789], [6.355, 4.455, 5.425], [4.367, 0.51, 7.203], [10.393, 3.261, 13.282], [0.838, 0.601, 9.7], [6.328, 6.481, 9.172], [2.219, 2.569, 6.952], [7.271, 3.165, 5.84], [0.391, 2.116, 9.189], [5.845, 8.038, 9.066], [9.401, 7.14, 5.783], [5.075, 1.674, 8.105], [0.176, 4.672, 18.705], [9.138, 10.062, 22.376], [9.363, 6.9, 17.033], [7.113, 10.245, 18.185], [5.638, 8.598, 20.983], [9.118, 5.879, 18.698], [2.138, 0.821, 20.796], [2.139, 3.346, 20.985], [7.388, 0.855, 22.752], [3.476, 10.278, 15.509], [7.127, 5.977, 15.786], [3.908, 6.951, 19.112], [7.387, 7.479, 21.273], [3.886, 6.106, 22.744], [3.429, 5.317, 14.905], [3.94, 3.514, 16.128], [2.138, 10.063, 22.378], [3.889, 8.914, 22.804], [9.136, 0.815, 20.794], [5.55, 1.171, 18.52], [5.677, 2.622, 17.04], [4.996, 5.314, 17.056], [0.63, 5.01, 15.114], [7.51, 7.226, 19.217], [5.237, 6.326, 15.192], [3.888, 0.856, 22.748], [2.138, 8.596, 20.986], [1.985, 6.958, 17.191], [5.639, 6.072, 20.791], [0.272, 8.284, 17.328], [3.888, 2.231, 21.277], [9.138, 3.341, 20.988], [5.638, 4.815, 22.373], [7.385, 3.665, 22.803], [3.886, 7.482, 21.275], [7.066, 4.043, 16.274], [7.387, 8.913, 22.8], [1.846, 6.554, 14.978], [3.923, 2.124, 19.214], [0.389, 3.662, 22.803], [7.418, 4.798, 18.233], [5.639, 10.064, 22.376], [9.14, 8.592, 20.985], [0.385, 6.104, 22.753], [9.045, 0.892, 18.806], [2.693, 4.097, 17.584], [9.141, 6.065, 20.792], [1.901, 5.513, 18.677], [2.132, 6.07, 20.794], [3.889, 3.665, 22.803], [0.224, 1.906, 19.098], [3.717, 8.33, 17.664], [0.388, 7.476, 21.278], [4.31, 8.26, 12.578], [5.914, 6.196, 18.646], [10.151, 9.993, 18.03], [0.389, 8.912, 22.804], [7.387, 6.106, 22.744], [2.17, 9.616, 16.954], [2.138, 4.814, 22.376], [7.387, 2.228, 21.278], [0.366, 7.281, 19.163], [4.1, 10.03, 18.632], [0.388, 2.227, 21.277], [5.638, 3.348, 20.982], [5.601, 4.083, 14.859], [3.271, 1.514, 16.454], [2.372, 1.75, 11.802], [5.641, 0.822, 20.796], [9.138, 4.813, 22.377], [0.386, 0.853, 22.748], [5.773, 7.938, 17.352], [4.533, 9.943, 10.633], [5.364, 10.209, 16.273], [2.208, 1.005, 18.45], [1.726, 7.458, 13.302], [4.495, 4.106, 12.523], [0.535, 9.173, 13.412], [7.378, 2.036, 19.163], [6.302, 7.94, 14.243], [0.263, 8.182, 15.3], [8.501, 7.389, 14.83]]}, "structure_after_r2SCAN": {"cell_angstrom": [10.5, 10.5, 28.0], "elements": "O Si O O O O O O O O O O O Si Si Si O O Si Si O O O O Si Si O Si Si O Si O Si O O O O Si O Si Si O O O Si O O O O O Si O O O O O O O Si O Si O Si O O Si Si Si Si O O O O Hf O O O Hf O O O Hf O O Hf O O Hf Hf O O Hf O O O O Hf O O O O Hf Hf O Hf O Hf Hf O Hf O O O Hf O O Hf O O Hf O O O Hf Hf O Hf O O O O Hf Hf O O Hf O O O O O Hf O O O O Ho O Ho Ho O O O Ho", "tags": "1001100011101111001100100000111001101100011111010110100111100001110011001211212221112211222111111221212222212112122211212211211122122112211122211111111111", "positions_angstrom": [[6.818, 7.839, 11.585], [8.002, 7.991, 6.082], [7.133, 3.147, 7.452], [7.939, 6.452, 9.434], [-0.02, 0.64, 12.09], [8.863, 3.274, 5.545], [6.727, 7.056, 5.695], [1.797, 2.548, 8.531], [8.946, 8.673, 12.824], [3.308, 2.592, 14.035], [3.434, 7.672, 9.929], [3.029, 1.208, 6.617], [7.905, 8.872, 16.03], [6.608, 9.061, 16.883], [9.845, 2.228, 12.039], [5.765, 7.412, 12.718], [7.755, 9.486, 5.42], [6.931, 1.698, 5.196], [2.765, 1.28, 13.345], [3.76, 9.496, 11.974], [6.109, 5.636, 7.828], [7.339, 0.576, 7.556], [10.395, 2.727, 10.569], [2.779, 5.827, 8.433], [5.842, 5.8, 6.24], [6.678, 1.872, 8.323], [9.803, 2.257, 8.0], [6.895, 0.259, 5.997], [4.492, 8.792, 9.409], [9.023, 5.408, 13.623], [9.796, 4.212, 14.33], [10.271, 7.116, 8.213], [10.006, 3.238, 6.682], [2.101, 9.592, 11.627], [5.635, 2.248, 11.954], [5.298, 10.439, 5.999], [5.213, 5.771, 10.101], [6.955, 1.54, 11.405], [10.113, 4.796, 7.128], [2.876, 5.554, 6.833], [8.895, 7.682, 8.871], [7.144, 1.929, 9.83], [8.263, 2.184, 12.142], [7.269, -0.088, 11.518], [8.025, 8.963, 11.52], [8.808, 3.408, 15.406], [8.03, 8.326, 7.666], [3.076, 5.035, 11.097], [1.516, 6.285, 6.248], [3.979, 0.079, 13.224], [1.334, 0.477, 11.163], [4.183, 9.732, 8.165], [1.809, 0.283, 14.233], [0.881, 2.665, 6.033], [4.234, 6.1, 6.11], [8.941, 8.711, 10.153], [5.429, 5.849, 12.964], [3.702, 7.835, 15.509], [3.542, 5.993, 9.917], [3.01, 3.944, 6.64], [10.464, 6.344, 6.789], [6.355, 4.455, 5.425], [4.367, 0.51, 7.203], [10.412, 3.068, 13.27], [0.859, 0.537, 9.638], [6.337, 6.479, 9.169], [2.219, 2.569, 6.952], [7.271, 3.165, 5.84], [0.4, 2.066, 9.173], [5.859, 8.035, 9.045], [9.401, 7.14, 5.783], [5.075, 1.674, 8.105], [0.113, 4.418, 18.61], [9.06, 9.739, 22.308], [9.325, 6.637, 16.929], [7.032, 9.926, 18.21], [5.56, 8.276, 20.915], [9.063, 5.625, 18.603], [2.06, 0.498, 20.728], [2.061, 3.024, 20.916], [7.311, 0.532, 22.684], [3.427, 10.053, 15.479], [7.109, 5.754, 15.689], [3.83, 6.653, 19.038], [7.309, 7.157, 21.205], [3.809, 5.783, 22.676], [3.41, 5.131, 14.779], [3.91, 3.286, 16.07], [2.061, 9.741, 22.31], [3.812, 8.591, 22.736], [9.058, 0.493, 20.725], [5.478, 0.897, 18.415], [5.642, 2.388, 16.948], [4.98, 5.058, 16.954], [0.612, 4.844, 15.059], [7.434, 6.928, 19.141], [5.228, 6.122, 15.116], [3.811, 0.533, 22.68], [2.061, 8.274, 20.917], [1.928, 6.734, 17.111], [5.561, 5.75, 20.723], [0.209, 8.042, 17.244], [3.81, 1.908, 21.209], [9.06, 3.019, 20.92], [5.56, 4.492, 22.305], [7.307, 3.343, 22.735], [3.809, 7.159, 21.206], [7.028, 3.817, 16.171], [7.309, 8.591, 22.731], [1.837, 6.378, 14.902], [3.854, 1.829, 19.137], [0.312, 3.34, 22.735], [7.375, 4.539, 18.129], [5.561, 9.742, 22.308], [9.062, 8.27, 20.917], [0.308, 5.781, 22.685], [8.984, 0.619, 18.744], [2.677, 3.907, 17.505], [9.064, 5.742, 20.724], [1.826, 5.276, 18.602], [2.055, 5.747, 20.726], [3.811, 3.342, 22.734], [0.167, 1.615, 19.048], [3.66, 8.067, 17.614], [0.31, 7.154, 21.21], [4.312, 8.12, 12.523], [5.849, 5.896, 18.584], [10.111, 9.734, 17.984], [0.311, 8.59, 22.736], [7.31, 5.784, 22.676], [2.112, 9.389, 16.905], [2.06, 4.491, 22.308], [7.309, 1.906, 21.21], [0.289, 7.019, 19.082], [4.002, 9.745, 18.599], [0.311, 1.905, 21.209], [5.56, 3.025, 20.914], [5.557, 3.886, 14.766], [3.251, 1.27, 16.441], [2.338, 1.608, 11.799], [5.563, 0.499, 20.728], [9.06, 4.49, 22.308], [0.308, 0.53, 22.68], [5.71, 7.654, 17.296], [4.543, 9.892, 10.638], [5.326, 9.968, 16.297], [2.142, 0.703, 18.411], [1.714, 7.33, 13.246], [4.416, 3.98, 12.553], [0.505, 9.01, 13.361], [7.3, 1.753, 19.082], [6.29, 7.757, 14.202], [0.205, 8.0, 15.219], [8.481, 7.181, 14.764]]}, "notes_on_the_results": {"known_limit": "Where our DFT code holds a lanthanide's 4f shell in the core, it uses pslibrary's PAW files with an added f projector. That projector was set by agreement with VASP, so a repeat in VASP isn't wholly independent. "}, "run_times": ["melt and quench of 2 cells with the learned potential PET-MAD, 64 runs (154 atoms): 1,901 to 5,498 s each on 4 vCPUs (AMD EPYC, Intel Xeon).", "r²SCAN relaxation in our DFT code, 128 runs (154 atoms): 103 to 530 s each on 16 vCPUs (AMD EPYC, Intel Xeon).", "HSE06 single point in our DFT code, 4 runs (154 atoms): 610 to 1,066 s each on 16 vCPUs (AMD EPYC, Intel Xeon)."]}